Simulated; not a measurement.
{"formula": "Cu3C10N2H10Cl10", "space_group": "P-1", "property": "a calculation that gave no result", "of": {"calculation": "magnetocrystalline anisotropy", "settings": {"functional": "r2SCAN", "self-consistent": false}}, "method": {"name": "magnetocrystalline anisotropy, for the crystal as relaxed in r²SCAN+rVV10", "program": "dft"}, "notes": ["The remaining notes are on the crystal's structure and ground state.", "r²SCAN binds monovalent Cu in halides too weakly against divalent Cu and the metal, by 0.3 to 0.5 eV for each Cu atom in our tests against measurement. So it makes the real CuCl, CuBr and CuI unstable, and halides with less Cu too stable.", "Without a U, the gap in r²SCAN+rVV10 of a compound with moments on an open d shell can be several times too narrow.", "r²SCAN+rVV10 can choose the wrong magnetic order, or give one to a crystal that really has none."], "caution": "The crystal's structure or ground state is in some doubt; see the notes after the results.", "structure": {"cell": {"a": 3.818, "b": 11.047, "c": 12.443, "alpha": 102.51, "beta": 93.87, "gamma": 98.7}, "sites": [["N", "2i", 0.3943, 0.2886, 0.5615], ["H", "2i", 0.0494, 0.8327, 0.2547], ["H", "2i", 0.0965, 0.1129, 0.549], ["H", "2i", 0.3134, 0.5332, 0.4217], ["H", "2i", 0.4494, 0.2631, 0.4805], ["H", "2i", 0.4349, 0.4621, 0.2254], ["Cu", "1a", 0, 0, 0], ["Cu", "2i", 0.2435, 0.8687, 0.752], ["C", "2i", 0.1145, 0.2356, 0.7115], ["C", "2i", 0.1916, 0.2039, 0.6037], ["C", "2i", 0.2518, 0.3561, 0.774], ["C", "2i", 0.4601, 0.443, 0.7285], ["C", "2i", 0.4733, 0.5946, 0.3801], ["Cl", "2i", 0.1106, 0.1928, 0.1204], ["Cl", "2i", 0.1368, 0.6745, 0.6403], ["Cl", "2i", 0.1544, 0.3966, 0.9077], ["Cl", "2i", 0.3831, 0.055, 0.3583], ["Cl", "2i", 0.3785, 0.0616, 0.8816]], "relaxed_in": "r²SCAN+rVV10", "starting_structure": "a measured one from the Crystallography Open Database"}, "ground_state": {"method": "r²SCAN+rVV10", "program": "dft", "energy_above_hull_meV_per_atom": 162, "magnetic_order": "ferrimagnetic", "kind_of_order_is_decided_in_this_method": false}, "notes_on_the_results": {"notes": ["The anisotropy is not settled, since the spins' response to spin–orbit coupling comes out unstable. An unstable response may be the method's fault, or the calculated collinear order may be no minimum.", "The remaining notes are on the crystal's structure and ground state.", "The magnetic order is undecided, since the lowest states are too close to rank with confidence.", "In its magnetic order, a distortion shifts atoms by up to 0.01 Å, which is averaged out in the structure that is given."]}, "run_times": {"this_calculation": ["r²SCAN single point with force-theorem magnetic anisotropy, stopped by an error, 3 runs (35 atoms, 20 k-points, spin-polarised): 88 s to 4.5 min each on 16 vCPUs, summing to 8.8 min."]}}